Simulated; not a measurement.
{"material": "amorphous Al₄₈Ba₂₄Si₁₇Ca₁₁ oxide", "family": "silicate glasses and oxynitrides", "design": {"base": "Al", "second": "Si", "second_percent": 17, "third": "Ba", "third_percent": 24, "fourth": "Ca", "fourth_percent": 11, "nitrogen": 0}, "nominal_atomic_percent": {"Al": 19.92, "Ba": 9.96, "Ca": 4.56, "O": 58.51, "Si": 7.05}, "method": "One cell of this glass, which learned potentials quenched from the melt and DFT then relaxed. One cell's values scatter about the glass's. Springs kept the hot anions from pairing. So fast a quench leaves more disorder than a real glass has, and the composition may really crystallise or unmix. VASP then calculated the cells in r²SCAN+rVV10 at one k-point, without spin. A cell counts as relaxed if no force is over 0.15 eV/Å. A learned potential proposes how the ions follow a strain or a field, and directions in which it slides are pinned. That can leave one cell's modulus a fifth too high. The moduli are Voigt's averages, an upper bound. Neighbours are counted within 1.32 times the cation's usual distance to its three nearest anions, and their means are over the cations. The mean bond length averages each kind of bond's median. The formation energy is from the elements' crystals and molecules, whose runs had their own cutoff and k-meshes, with no correction. The electrons' responses are plain r²SCAN's. The spectrum is of independent electrons on a finer mesh, with the empty bands raised by HSE06's shift. Tauc's line is fitted where α is 30,000 to 200,000 per cm, and no gap is given where it ends well below the cells' lowest transitions. The index is at 633 nm, from ε∞ in a finite field, with that spectrum's dispersion.", "check_against_measurements": {"summary": "Against measurements on dense films and bulk glasses of oxides and oxynitrides, this method's mean error, and its root-mean-square error in a change, were: density 1% low and 5% (45 cases); Young's modulus 18% low and 21% (29 cases); index 1% high and 3% (34 cases); dielectric constant κ 3% low and 37% (76 cases); Tauc gap 13% low and 23% (31 cases, and 1 with no value). Over amorphous materials of all sorts, they were 1% high and 2% for 50 bond lengths, and 1% high and 13% for 53 coordination numbers. No formation energy or thermal conductivity was compared.", "properties": {"density": {"bar": "met", "least_change_taken_as_resolved": "12%"}, "Young's modulus": {"bar": "missed, with an error in a change of 21% (23% among films), against a bar of 11% and 64% for predicting no change", "least_change_taken_as_resolved": "26%"}, "refractive index": {"bar": "missed, with an error in a change of 4.1% among films, against a bar of 3.5% and 19% for predicting no change", "least_change_taken_as_resolved": "7%"}, "dielectric constant κ": {"bar": "missed, with an error in a change of 37% (45% among films), against a bar of 15% and 90% for predicting no change", "least_change_taken_as_resolved": "57%"}, "Tauc gap": {"bar": "missed, with an error in a change of 23%, against a bar of 9% and 39% for predicting no change", "least_change_taken_as_resolved": "26%"}, "mean bond length": {"bar": "missed, with an error in a change of 2.7% among films, against a bar of 2% and 22% for predicting no change", "least_change_taken_as_resolved": "4%"}, "mean coordination number": {"bar": "missed, with an error in a change of 13% (15% among films), against a bar of 10% and 69% for predicting no change", "least_change_taken_as_resolved": "17%"}}}, "atoms_in_the_cell": {"Al": 20, "Ba": 10, "Ca": 5, "O": 59, "Si": 7}, "density_g_per_cm3": 3.571, "youngs_modulus_gpa": 70.284, "mean_coordination": 4.929, "mean_bond_length_angstrom": 2.163, "formation_energy_ev_per_atom": -3.239, "static_dielectric_constant": 8.834, "refractive_index": 1.663, "tauc_gap_ev": 5.521, "bulk_modulus_gpa": 54.127, "shear_modulus_gpa": 27.378, "electronic_dielectric_constant": 2.714, "hse06_gap_between_levels_at_gamma_ev": 4.752, "failures": [], "structure_from_the_learned_potential": {"cubic_cell_side_angstrom": 11.501, "positions_angstrom": {"Al": [[6.81, 4.669, 6.214], [9.418, 4.553, 7.913], [6.967, 9.437, 0.504], [11.449, 6.542, 9.325], [9.211, 3.16, 5.139], [1.537, 9.312, 8.034], [5.973, 7.199, 4.711], [8.911, 8.169, 10.419], [2.564, 4.904, 9.592], [8.044, 9.542, 4.463], [5.73, 8.916, 9.2], [6.925, 6.168, 8.846], [5.808, 5.195, 0.047], [4.963, 7.429, 1.928], [3.875, 2.708, 0.252], [2.761, 1.356, 5.099], [6.384, 1.316, 0.384], [2.092, 2.314, 2.854], [7.846, 0.285, 5.525], [2.707, 9.929, 5.892]], "Ba": [[1.129, 6.32, 1.448], [8.813, 0.767, 2.145], [8.58, 6.037, 2.989], [4.802, 11.149, 3.012], [5.633, 3.697, 3.31], [9.411, 8.109, 7.244], [0.066, 10.532, 3.998], [0.578, 2.571, 11.05], [11.418, 0.7, 7.819], [0.958, 4.62, 5.833]], "Ca": [[7.81, 11.002, 9.391], [3.795, 11.36, 9.533], [0.298, 9.281, 10.711], [4.023, 6.857, 7.16], [9.112, 5.25, 11.222]], "O": [[9.146, 3.775, 9.492], [3.106, 8.959, 7.304], [7.822, 5.278, 7.508], [10.589, 7.617, 2.39], [0.569, 7.968, 8.526], [1.19, 3.864, 2.896], [4.556, 8.217, 4.925], [6.983, 2.175, 8.885], [2.619, 1.943, 1.259], [11.025, 2.052, 1.98], [4.285, 8.846, 10.196], [2.137, 7.902, 11.342], [6.978, 10.906, 4.245], [4.442, 1.756, 8.005], [10.551, 7.215, 10.746], [9.404, 1.193, 9.458], [4.803, 1.331, 11.126], [5.014, 3.877, 0.884], [9.55, 9.475, 9.425], [5.901, 6.529, 3.093], [5.938, 3.255, 6.622], [0.873, 5.206, 9.954], [10.34, 3.854, 3.964], [7.8, 2.293, 11.308], [7.853, 4.249, 4.875], [2.207, 2.253, 6.486], [3.374, 6.456, 9.461], [1.006, 10.218, 6.528], [8.41, 6.729, 9.548], [10.898, 10.036, 1.23], [1.492, 10.517, 9.29], [3.341, 7.44, 2.676], [6.006, 7.518, 8.17], [4.591, 6.697, 0.313], [2.045, 1.752, 9.007], [1.378, 1.137, 4.002], [7.128, 11.161, 0.251], [8.881, 1.495, 4.8], [2.49, 6.537, 5.133], [2.241, 9.119, 4.363], [6.341, 1.526, 2.116], [6.036, 5.11, 9.843], [10.56, 4.579, 1.413], [7.084, 8.809, 10.374], [9.951, 3.394, 6.711], [6.798, 0.786, 6.784], [5.755, 8.972, 1.646], [10.631, 5.796, 7.914], [5.663, 5.872, 5.786], [2.878, 3.746, 10.796], [8.921, 10.337, 5.824], [7.567, 7.932, 4.873], [2.903, 4.159, 8.005], [7.304, 5.528, 0.888], [8.641, 8.621, 0.747], [9.103, 9.649, 3.07], [3.549, 2.392, 3.915], [3.542, 11.367, 5.437], [5.744, 10.562, 8.748]], "Si": [[6.04, 1.968, 7.561], [9.891, 8.932, 1.812], [3.116, 7.736, 4.259], [2.957, 2.516, 7.932], [3.548, 7.511, 10.703], [8.347, 2.367, 9.779], [11.093, 3.547, 2.549]]}}, "structure_relaxed_by_dft": {"cubic_cell_side_angstrom": 11.48, "positions_angstrom": {"Al": [[6.791, 4.659, 6.204], [9.403, 4.542, 7.894], [6.967, 9.416, 0.509], [11.426, 6.533, 9.301], [9.197, 3.147, 5.13], [1.542, 9.297, 8.019], [5.963, 7.185, 4.707], [8.903, 8.153, 10.405], [2.557, 4.905, 9.578], [8.031, 9.517, 4.454], [5.732, 8.915, 9.176], [6.913, 6.154, 8.824], [5.784, 5.189, 0.03], [4.953, 7.405, 1.92], [3.86, 2.704, 0.254], [2.761, 1.357, 5.096], [6.362, 1.313, 0.384], [2.083, 2.313, 2.849], [7.829, 0.278, 5.513], [2.714, 9.91, 5.876]], "Ba": [[1.115, 6.295, 1.41], [8.78, 0.758, 2.153], [8.547, 6.018, 2.964], [4.78, 11.108, 2.997], [5.608, 3.694, 3.309], [9.383, 8.1, 7.227], [0.068, 10.534, 3.985], [0.556, 2.593, 11.034], [11.394, 0.704, 7.797], [0.976, 4.583, 5.802]], "Ca": [[7.822, 10.98, 9.385], [3.792, 11.327, 9.507], [0.301, 9.269, 10.682], [4.014, 6.845, 7.153], [9.095, 5.245, 11.198]], "O": [[9.135, 3.77, 9.475], [3.114, 8.945, 7.291], [7.81, 5.264, 7.493], [10.573, 7.579, 2.409], [0.573, 7.957, 8.51], [1.183, 3.866, 2.875], [4.554, 8.217, 4.894], [6.979, 2.164, 8.871], [2.611, 1.926, 1.257], [11.001, 2.033, 1.983], [4.288, 8.847, 10.171], [2.137, 7.916, 11.324], [6.968, 10.88, 4.225], [4.43, 1.749, 8.009], [10.537, 7.208, 10.732], [9.402, 1.188, 9.467], [4.79, 1.335, 11.095], [4.996, 3.879, 0.883], [9.542, 9.459, 9.402], [5.883, 6.504, 3.092], [5.914, 3.252, 6.619], [0.867, 5.205, 9.949], [10.325, 3.852, 3.966], [7.78, 2.298, 11.3], [7.837, 4.236, 4.87], [2.203, 2.231, 6.492], [3.358, 6.46, 9.437], [1.014, 10.205, 6.516], [8.396, 6.715, 9.531], [10.899, 9.998, 1.231], [1.506, 10.502, 9.273], [3.33, 7.414, 2.658], [6.008, 7.515, 8.154], [4.583, 6.69, 0.299], [2.027, 1.761, 9.013], [1.362, 1.162, 4.019], [7.116, 11.142, 0.258], [8.865, 1.484, 4.783], [2.5, 6.52, 5.136], [2.231, 9.098, 4.354], [6.304, 1.519, 2.116], [6.01, 5.092, 9.806], [10.516, 4.559, 1.404], [7.081, 8.8, 10.355], [9.936, 3.369, 6.706], [6.777, 0.785, 6.76], [5.751, 8.946, 1.646], [10.612, 5.787, 7.892], [5.645, 5.866, 5.787], [2.866, 3.753, 10.79], [8.905, 10.317, 5.818], [7.564, 7.904, 4.868], [2.9, 4.156, 7.997], [7.279, 5.544, 0.861], [8.635, 8.597, 0.747], [9.096, 9.626, 3.07], [3.537, 2.397, 3.911], [3.548, 11.345, 5.413], [5.758, 10.564, 8.73]], "Si": [[6.024, 1.96, 7.554], [9.885, 8.9, 1.817], [3.11, 7.718, 4.243], [2.948, 2.513, 7.935], [3.544, 7.514, 10.679], [8.336, 2.365, 9.772], [11.062, 3.535, 2.544]]}}, "run_times": ["melt and quench on the learned potential PET-MAD-S 1.6 (with VASP's single points, to correct its pressure), 6 runs (99 to 101 atoms): 3,459 to 3,649 s each on 4 vCPUs (Intel Xeon).", "r²SCAN+rVV10 relaxation in VASP, 6 runs (99 to 101 atoms): 248 to 755 s each on 16 vCPUs (AMD EPYC, Intel Xeon).", "r²SCAN response to a field in VASP, 4 runs (99 to 101 atoms): 1,194 to 1,779 s each on 16 vCPUs (AMD EPYC, Intel Xeon).", "r²SCAN+rVV10 force constants in VASP, 4 runs (99 to 101 atoms): 480 to 878 s each on 16 vCPUs (AMD EPYC, Intel Xeon).", "r²SCAN+rVV10 elastic constants in VASP, 6 runs (99 to 101 atoms): 699 to 1,155 s each on 16 vCPUs (AMD EPYC, Intel Xeon).", "HSE06 levels in VASP, 4 runs (99 to 101 atoms): 233 to 326 s each on 16 vCPUs (AMD EPYC, Intel Xeon).", "r²SCAN optical spectrum in VASP, 4 runs (99 to 101 atoms): 517 to 792 s each on 16 vCPUs (AMD EPYC, Intel Xeon)."]}